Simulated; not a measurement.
{"formula": "HgCoNpO6", "space_group": "P-31c", "property": "a calculation that gave no result", "of": {"calculation": "an absorption spectrum with spin–orbit coupling", "settings": {"gap": "HSE06", "wavelength": 589, "thickness": 500}}, "method": {"name": "an absorption spectrum with spin–orbit coupling, for the crystal as relaxed in r²SCAN+U (U = 2.3 eV on Co)", "program": "dft"}, "notes": ["The remaining notes are on the crystal's structure and ground state.", "The ground state's two gaps alone don't show whether spin–orbit coupling has inverted the bands.", "In a compound of low-spin Fe, Co or Ni without moments, the gap in r²SCAN+U can be too wide as well as too narrow.", "With spin–orbit coupling a gap in r²SCAN+U is usually too narrow, unless the bands are inverted, so it needn't be nearer the real one than the gap without."], "structure": {"cell": {"a": 5.176, "c": 9.882}, "sites": [["Hg", "2b", 0, 0, 0], ["Co", "2c", "1/3", "2/3", 0.25], ["Np", "2d", "2/3", "1/3", 0.25], ["O", "12i", 0.0159, 0.3705, 0.1432]], "relaxed_in": "r²SCAN+U (U = 2.3 eV on Co)", "starting_structure": "a calculated one from the Alexandria database"}, "ground_state": {"method": "r²SCAN+U", "program": "dft", "energy_above_hull_meV_per_atom": 104, "magnetic_order": "none"}, "notes_on_the_results": {"notes": ["With spin–orbit coupling r²SCAN's bands have no gap, against 0.14 eV without it, and a metal's spectrum with the coupling hasn't been set up here."]}, "run_times": {"this_calculation": ["r²SCAN single point, 2 runs (18 atoms): 5 s (48 k-points) and 10 s (196 k-points) on 4 vCPUs (AMD EPYC).", "r²SCAN single point with band energies (18 atoms, 144 k-points, bands at 72 k-points): 7 s on 16 vCPUs (AMD EPYC).", "r²SCAN single point with band energies (18 atoms, 144 k-points, bands at 3 k-points): 10 s on 4 vCPUs (AMD EPYC).", "HSE06 single point with band energies (18 atoms, 75 k-points, bands at 3 k-points): 92 s on 16 vCPUs (AMD EPYC).", "r²SCAN+SOC single point with band energies (18 atoms, 75 k-points, with a search for the band edges over many further k-points): 93 s on 16 vCPUs (AMD EPYC).", "Together these used 53 vCPU-minutes."]}}